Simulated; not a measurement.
{"formula": "Bi10O12(SeO4)3", "space_group": "C2", "property": "point defect", "of": {"defect": "F on O's site", "site": ["O", "4c", 0.2235, 0.2758, 0.3129]}, "method": {"name": "DD-RSH-CAM supercell at one k-point, with the atoms held where r²SCAN left them after a search in PBEsol, and corrected for its size", "program": "VASP 6.6.1, with our DFT code for the band gap and the permittivities, and pydefect 0.10.1 for the correction", "known_error": "Seventeen donors' levels were 0.19 eV from measured ones on average, but the six deeper than 0.1 eV were 0.4 off and the worst 1.7."}, "notes": ["Charges from +1 to −1 were calculated, in a supercell of 74 atoms whose images lie 10.2 Å apart. There, at one mean-value k-point, away from Γ, VASP relaxed 14 defect structures with PBEsol, and then, with r²SCAN, the best at each charge that the defect held. A relaxation stops, often at its first step in the second functional, once it is predicted to gain under 4 meV more in the first or 8 meV in the second, and that gain is counted. One that runs out of steps may have up to 50 meV left. The size correction (after Kumagai and Oba) uses a static permittivity of 20 to 44 by axis. Of three sites it is on the one that is lowest at a charge of +1, by 1.15 and 1.25 eV in PBEsol. Its other charges were started only there, and on another site its levels may differ. Of the 13 sites that O has, only three were calculated.", "VASP then ran DD-RSH-CAM on four of the defect's structures and on the perfect cell, with the atoms held. Those are the states that were stable in r²SCAN or might become so, and the hybrid hasn't tested any other charge. The valence-band top is the perfect cell's highest level, moved by r²SCAN's step from its k-point to the true top, and the gap of 4.8 eV is DD-RSH-CAM's by our DFT code. These values leave out spin–orbit coupling, which narrows the ground state's gap by 0.28 eV. DD-RSH-CAM's share of exact exchange falls from 100% at short range to 21% at long range, which is the inverse of the crystal's electronic permittivity, and is half way between at 0.4 Å.", "Only the nearest neighbours are listed, so longer bonds may be left out.", "In our tests on nine oxides of Zn, Cd or main-group metals, DD-RSH-CAM's gap was always wider than the measured one, by 0.7 eV on average. So this gap may be too wide, and levels may lie nearer one edge or both than is given.", "The remaining notes are on the crystal's structure and ground state.", "With spin–orbit coupling a gap in r²SCAN is usually too narrow, so it needn't be nearer the real one than the gap without."], "caution": "Some of these results are doubtful; see the notes after them.", "structure": {"cell": {"a": 23.791, "b": 5.706, "c": 8.502, "beta": 97}, "sites": [["Bi", "4c", 0.0347, 0, 0.3156], ["Bi", "4c", 0.077, 0.4985, 0.5877], ["Bi", "4c", 0.1463, 0.4959, 0.2398], ["Bi", "4c", 0.1933, 0.9236, 0.5443], ["Bi", "4c", 0.2412, 0.4961, 0.8152], ["Se", "2a", 0, 0.4875, 0], ["Se", "4c", 0.1304, 0.9728, 0.9177], ["O", "2b", 0, 0.2064, 0.5], ["O", "2b", 0, 0.7231, 0.5], ["O", "4c", 0.0201, 0.3278, 0.8553], ["O", "4c", 0.0526, 0.6543, 0.079], ["O", "4c", 0.0798, 0.9031, 0.7759], ["O", "4c", 0.1007, 0.274, 0.3942], ["O", "4c", 0.1077, 0.7578, 0.4154], ["O", "4c", 0.1127, 0.0972, 0.0794], ["O", "4c", 0.1686, 0.7366, 0.9735], ["O", "4c", 0.1739, 0.1518, 0.8371], ["O", "4c", 0.1771, 0.5726, 0.6336], ["O", "4c", 0.2207, 0.7593, 0.3395], ["O", "4c", 0.2235, 0.2758, 0.3129]], "relaxed_in": "r²SCAN", "starting_structure": "a guess, made by putting other elements into another crystal's structure, and relaxing or resizing it with learned potentials"}, "values": {"host_band_gap_eV": 4.82, "stable_charges": [1, -1], "transition_levels": [{"charges": "+1/-1", "above_valence_band_eV": 2.76, "below_conduction_band_eV": 2.06}]}, "ground_state": {"method": "r²SCAN", "program": "our DFT code", "energy_above_hull_meV_per_atom": 0, "magnetic_order": "none"}, "notes_on_the_results": {"notes": ["As the Fermi level rises through the gap, the defect's charge goes from +1 to −1. (+1/−1) lies 2.76 eV above the valence-band top and 2.06 eV below the conduction-band bottom. It takes more than one electron at once (negative U), and there the charge 0 lies 1.04 eV higher.", "Counting from the valence-band top, the study from r²SCAN's energies, in HSE06's gap of 3.9 eV, has (+1/−1) at 1.79 eV. That puts (+1/−1) 2.12 eV below HSE06's conduction-band bottom.", "At a charge of +1, it has 2 Bi at 2.25 to 2.39 Å and 1 O at 2.67 Å, where O had 3 Bi at 2.16 to 2.35 Å and 1 O at 2.62 Å (of which 1 Bi is now 2.79 Å away). At a charge of −1, it has 2 Bi at 2.31 to 2.44 Å and 1 O at 2.79 Å, where O had 3 Bi at 2.16 to 2.35 Å and 1 O at 2.62 Å (of which 1 Bi is now 3.16 Å away), and lies 0.3 Å off the site, and one O atom has moved 2.1 Å towards the defect's site.", "At a charge of −1, DD-RSH-CAM leaves a force of 2.0 eV/Å, net of any in the perfect cell, on an atom, so that state might gain up to some tenths of an eV by relaxing.", "The remaining notes are on the crystal's structure and ground state.", "The ground state's band edges weren't searched for again with spin–orbit coupling, so its gap with that may be too wide.", "Without spin–orbit coupling, a wide gap in r²SCAN of an oxide of Bi is typically within about 10% of the measured edge of absorption."]}, "run_times": {"this_property": ["Our DFT code, r²SCAN DFPT permittivity and Born charges with their ground state (37 atoms, 25 k-points, further k-points of its own for the field's response): 78 s on 16 vCPUs (Intel Xeon).", "Our DFT code, RPA@r²SCAN dielectric matrix at one q-point with its ground state (37 atoms, 3 k-points, 2,390 empty bands, 100 eV screening cutoff): 7.1 min on 16 vCPUs (Intel Xeon).", "Our DFT code, DD-RSH-CAM single point (37 atoms, 15 k-points): 5.3 min on 16 vCPUs (Intel Xeon).", "Our DFT code, DD-RSH-CAM's screened stand-in single point with band energies (37 atoms, 15 k-points, bands at 6 k-points): 13 min on 16 vCPUs (Intel Xeon).", "Our DFT code, r²SCAN single point, 2 runs (37 atoms): 15 s (25 k-points) and 37 s (80 k-points) on 16 vCPUs (AMD EPYC).", "Our DFT code, HSE06 single point with band energies (37 atoms, 15 k-points, bands at 6 k-points): 19 min on 16 vCPUs (Intel Xeon).", "Our DFT code, r²SCAN single point with band energies (37 atoms, 36 k-points, bands at 4 k-points): 30 s on 16 vCPUs (Intel Xeon).", "Our DFT code, r²SCAN DFPT Γ-point phonons, permittivity and Born charges with their ground state (37 atoms, 25 k-points, further k-points of its own for the field's response): 4.6 min on 16 vCPUs (AMD EPYC).", "Our DFT code, r²SCAN DFPT Γ-point phonons with their ground state (37 atoms, 80 k-points): 14 min on 16 vCPUs (AMD EPYC).", "pydefect, finite-size charge corrections, 23 runs: 2 to 3 s each on 4 vCPUs (Intel Xeon), summing to 48 s.", "Its runs, timed or not, include those on the perfect crystal, and the semilocal search for the defect's structures."]}}